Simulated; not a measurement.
{"formula": "K3NaSi4", "space_group": "P2_1/c", "property": "effective masses", "method": {"name": "r²SCAN without spin–orbit coupling or phonons, as the bare bands' conductivity masses, averaged over each edge's carriers at 300 K", "program": "The DFT code and BoltzTraP2 26.3.1", "known_error": "In our tests against HSE06 with spin–orbit coupling, r²SCAN's mean masses were 8% off for the electrons of 12 semiconductors and 13% off for the holes of nine, which were mostly too light."}, "notes": ["A carrier's mass is the harmonic mean over directions.", "The distance to the next band is the least at one k-point, among the states within 0.1 eV of the edge.", "Coordinates of k are in the reciprocal axes of the conventional cell.", "The remaining notes are on the crystal's structure and ground state.", "The gap in r²SCAN is typically 20 to 30% too narrow, by our tests."], "values": {"electron_mass_mₑ": 0.82, "electron_masses_by_direction_mₑ": {"along b": 0.54, "at 2° from the normal to the bc plane": 0.78, "at 2° from c": 2.0}, "electron_density_of_states_mass_mₑ": 1.3, "effective_density_of_conduction_states_at_300_K_per_cm3": 3.7e+19, "conduction_bottom_at": "near k = (0.06, 0, −0.28)", "distance_to_the_next_conduction_band_eV": 0.16, "hole_mass_mₑ": 1.4, "hole_masses_by_direction_mₑ": {"at 4° from a": 0.58, "along b": 4.1, "at 4° from the normal to the ab plane": 6.4}, "hole_density_of_states_mass_mₑ": 2.6, "effective_density_of_valence_states_at_300_K_per_cm3": 1.1e+20, "valence_top_at": "zone-boundary point k = (0.5, 0, 0)", "distance_to_the_next_valence_band_eV": 0.0}, "structure": {"cell": {"a": 6.713, "b": 13.811, "c": 11.6, "beta": 114.02}, "sites": [["K", "4e", 0.1264, 0.1432, 0.0697], ["K", "4e", 0.2662, 0.5234, 0.2355], ["K", "4e", 0.2851, 0.1131, 0.4749], ["Na", "4e", 0.4327, 0.7162, 0.6284], ["Si", "4e", 0.0756, 0.1929, 0.7681], ["Si", "4e", 0.1529, 0.6289, 0.9366], ["Si", "4e", 0.2199, 0.5847, 0.7549], ["Si", "4e", 0.2895, 0.7499, 0.8384]], "relaxed_in": "r²SCAN", "starting_structure": "a calculated one from the Materials Cloud three-dimensional crystals database, as copied in the data set Massive Atomic Diversity"}, "ground_state": {"method": "r²SCAN", "program": "dft", "energy_above_hull_meV_per_atom": 0, "magnetic_order": "none"}, "run_times": {"this_property": ["r²SCAN single point with band energies, 6 runs (32 atoms, 12 k-points): from 19 s (bands at 24 k-points) to 2.4 min (bands at 320 k-points) on 16 vCPUs (AMD EPYC), summing to 8.3 min.", "r²SCAN single point with band energies (32 atoms, 12 k-points, bands at 1 k-point): 24 s on 4 vCPUs (AMD EPYC).", "BoltzTraP2, band interpolation and Boltzmann transport (32 atoms, 11 bands, 534 irreducible k-points): 11 s on 4 vCPUs (AMD EPYC).", "Together these used 2.3 vCPU-hours."]}}